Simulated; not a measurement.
{"formula": "Pt2SnSe6", "space_group": "C2/m", "property": "one free layer's structure and bands, and the energy to peel it off the crystal", "method": {"name": "r²SCAN+rVV10, with HSE06 for the gap that is marked so", "program": "dft", "known_error": "In our tests its exfoliation energies lay within the wide scatter of measurements for three crystals and 35% under the one measurement for a fourth, the gaps of 11 monolayers were on average a fifth narrower than tunnelling spectra give on a substrate (which itself narrows them), and the ionisation energies of three dichalcogenides were within 0.15 eV of the usual values on a substrate, so that with the narrow gaps their affinities came out 0.4 to 0.6 eV too large, while wide-gap BN's ionisation energy was 1.5 eV too small. Those tests were all without HSE06."}, "notes": ["Here k is in the reciprocal vectors of the layer's cell.", "The layer's other figures leave out spin–orbit coupling.", "The shortest contact between the crystal's layers is Se–Se.", "The layer was relaxed with about 14 Å of vacuum between its images, keeping its symmetry, and wasn't tested for distortions or unstable vibrations. Its cell is converged to about 0.3% by its stress, with any steps made between relaxations in fixed cells.", "The space group and the ground state are the bulk crystal's, as are the sizes of the errors in the later notes, though their warnings about the method hold for the layer too."], "caution": "Some of these results are doubtful; see the notes after them.", "values": {"exfoliation_energy_meV_per_Å2": 20.6, "exfoliation_energy_meV_per_atom": 83, "layer_band_gap_eV": 1.23, "layer_gap_is_direct": false, "layer_least_direct_gap_eV": 1.58, "layer_valence_top_at": "Γ", "layer_conduction_bottom_at": "a point near k = (0.25, 0)", "layer_band_gap_hse06_eV": 1.72, "layer_band_gap_with_spin_orbit_eV": 1.24, "layer_ionisation_energy_eV": 5.74, "layer_electron_affinity_eV": 4.51, "layer_magnetic_order": "none", "layer_thickness_between_outermost_nuclei_Å": 3.02, "layer_strain_when_freed_percent": {"least": -0.4, "greatest": -0.3}, "layer_spacing_in_the_crystal_Å": 5.83, "shortest_contact_between_layers_Å": 3.65}, "structure": {"free_layer": {"layer_group_in_its_standard_setting": "c2/m11", "cell": {"a": 3.731, "b": 9.821, "gamma": 100.95}, "columns": ["element", "x", "y", "height_Å"], "atoms": [["Pt", 0.3321, 0.6642, -0.01], ["Pt", 0.6679, 0.3358, 0.01], ["Sn", 0.0, 0.0, 0.0], ["Se", 0.4368, 0.8736, -1.511], ["Se", 0.1192, 0.2385, -1.394], ["Se", 0.7775, 0.5549, -1.322], ["Se", 0.2225, 0.4451, 1.322], ["Se", 0.8808, 0.7615, 1.394], ["Se", 0.5632, 0.1264, 1.511]], "relaxed_in": "r²SCAN+rVV10"}, "bulk_crystal": {"cell": {"a": 11.86, "b": 3.745, "c": 10.378, "beta": 113.6}, "sites": [["Pt", "4i", 0.3312, 0, 0.6642], ["Sn", "2a", 0, 0, 0], ["Se", "4i", 0.0136, 0, 0.2655], ["Se", "4i", 0.3229, 0, 0.4195], ["Se", "4i", 0.3217, 0, 0.9018]], "relaxed_in": "r²SCAN+rVV10", "starting_structure": "a guess, made by putting other elements into another crystal's structure, and relaxing or resizing it with learned potentials"}}, "ground_state": {"method": "r²SCAN+rVV10", "program": "dft", "energy_above_hull_meV_per_atom": 1, "magnetic_order": "none"}, "notes_on_the_results": {"notes": ["Where the edges lie is less sure than the gap, since other valleys may come close.", "In HSE06, by the DFT code, at the same positions and without spin–orbit coupling, the layer's gap is 1.72 eV, indirect by 0.29 eV. The crystal's gap in HSE06 is 1.01 eV.", "In the DFT code's r²SCAN+rVV10, the layer's gap is 1.24 eV with spin–orbit coupling and 1.23 eV without.", "The remaining notes are on the crystal's structure and ground state.", "At its size, the gap in r²SCAN+rVV10 is typically 20 to 40% too narrow, by our tests, and can be under half the real one."]}, "run_times": {"this_property": ["r²SCAN+rVV10 single point, 8 runs (9 atoms, 252 k-points): 11 to 16 s each on 16 vCPUs (AMD EPYC), summing to 1.8 min.", "r²SCAN+rVV10 single point, 3 runs (9 atoms): from 12 s (12 k-points) to 28 s (36 k-points, cell with vacuum) on 4 vCPUs (AMD EPYC), summing to 60 s.", "r²SCAN+rVV10 relaxation in a fixed cell, 4 runs (9 atoms, 36 k-points, cell with vacuum): from 12 s (4 steps) to 42 s (5 steps) on 16 vCPUs (AMD EPYC), summing to 85 s.", "r²SCAN+rVV10 single point with band energies, 4 runs (9 atoms, 18 k-points, cell with vacuum): from 10 s (bands at 35 k-points) to 15 s (bands at 52 k-points) on 16 vCPUs (AMD EPYC), summing to 51 s.", "HSE06 single point with band energies (9 atoms, 20 k-points, bands at 5 k-points): 60 s on 32 vCPUs (AMD EPYC).", "HSE06 single point with band energies (9 atoms, 100 k-points, bands at 8 k-points): 85 s on 16 vCPUs (AMD EPYC).", "HSE06 single point (9 atoms, 100 k-points): 3.0 min on 16 vCPUs (AMD EPYC).", "r²SCAN+rVV10+SOC single point with band energies (9 atoms, 12 k-points, bands at 12 k-points): 17 s on 16 vCPUs (AMD EPYC).", "Together these used 2.9 vCPU-hours."]}}